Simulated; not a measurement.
{"material": "amorphous SiO₂/largely crystalline HfO₂ with an oxide layer of 50% Mo and 50% Pm", "family": "dipole layers between amorphous silica and largely crystalline hafnia", "design": {"dopant": "Mo", "codopant": "Pm", "share": 50}, "added_cations_1e14_per_cm2": {"Mo": 3.63, "Pm": 3.63}, "method": "Learned potentials made this structure. NEP89 quenched the two films, and PET-MAD relaxed them, and then, with every mass set to 25 u, melted the middle of the stack at 5000 K, held it at 3200 K for 4.5 ps, cooled it to 1400 K in 9 ps and then to 100 K, and relaxed it. r²SCAN in our DFT code at 500 eV (PAW, Γ point, dipole correction) then relaxed it for up to 12 steps, towards 0.12 eV/Å. Atoms tagged 0 stayed where the potentials put them, and those tagged 2 moved as one body. The undoped stacks' and crystalline oxides' values were calculated beforehand in our DFT code, with the same PAW files. A threshold shift is the vacuum step of a blank, which is the same stack with a layer of HfO₂, less this stack's. The learned potential is poor for open 4f shells, so it melted La in place of Pm, and only the DFT relaxation tells the two apart. There Pm is trivalent, with its 4f electrons held in the core, so their levels are left out of the gap.", "check_against_measurements": "This method missed its check: for six elements, differences between mean shifts were 0.32 V off, where 0.25 was allowed and predicting no change gives 0.44. That supports a large change's direction, and not its size. The other quantities are unchecked. No measured shift was compared for Mo. No measured shift was compared for Pm.", "limits": "There is no silicon channel, gate metal or fixed charge, and the layer was put at the interface by hand. The potentials have no explicit long-range electrostatics. PET-MAD's energies favour large dipoles more than r²SCAN's do, so it probably exaggerates differences between layers. The slab's free faces can set its gap. The melt's height is fixed by an assumed volume for each oxide, which the added thickness mostly repeats.", "note": "This is one small glass. Its step scatters from glass to glass by 0.6 to 1.2 V, depending on the layer, so only the mean of many is a prediction. A state's shares are as our DFT code divides it among the atoms, and another division would give other shares.", "caution": "Some of these results are doubtful; see the notes after them.", "zero_of_the_shifts": "The blank only adds HfO₂ to HfO₂, which should shift nothing, yet its vacuum step lies 0.26 ± 0.05 V from that of the stack with no layer, for an unknown cause. So the zero of these shifts is unsure by about that much, and those from the blank were mostly more negative than the measured ones.", "threshold_shift_of_all_cells_V": {"mean": -0.366, "standard_error": 0.074, "cells": 124, "mean_from_the_stack_with_no_layer": -0.095}, "r2SCAN": {"vacuum_step_hafnia_less_silica_eV": 0.441, "slab_gap_eV": 2.416, "highest_filled_state_shares": {"O": 0.96, "Si": 0.0, "Hf": 0.04, "Mo": 0.0, "Pm": 0.0}, "lowest_empty_state_shares": {"O": 0.38, "Si": 0.01, "Hf": 0.02, "Mo": 0.57, "Pm": 0.01}, "threshold_shift_V": -1.824, "largest_force_left_eV_per_angstrom": 0.119, "dopants": {"Mo": {"effective_coordination_number": 4.1, "oxygen_bond_angstrom": 1.789, "share_of_its_oxygens_on_Si": 0.24, "share_of_its_oxygens_on_Hf": 0.35}, "Pm": {"effective_coordination_number": 5.4, "oxygen_bond_angstrom": 2.354, "share_of_its_oxygens_on_Si": 0.36, "share_of_its_oxygens_on_Hf": 0.45}}, "Si_O_Si_bridges": 42, "oxygens_on_one_Si": 11, "O_O_bonds": 0}, "structure_from_the_learned_potentials": {"cell_angstrom": [10.5, 10.5, 30.0], "elements": "O O O O O O O O Si O Si O O O Si O Si O O Si O Si O O Si Si Si O O O Si O O O Si O Si O O O Si O O O O O O O O Si Si Si Si O Si O O O O Si O O Si O Si O Si O O O Si Si Hf O O Hf Hf O O O O Hf O O O O O Hf O Hf O O O O Hf O O Hf O Hf O Hf O O O O O O Hf O O O O Hf Hf Hf O Hf O O Hf O O O Hf O Hf O O O Hf Hf O O Hf O Hf O O O Hf O Hf O Mo Mo O O O O Pm O Pm O O O O O Pm O O O O Mo O Mo O O Pm O", "tags": "00101010110110110010100000011110010101010110100010100010111100111010101121212222121221211112112121121212221122221211212211212212212211211112121111111111111111111111111111", "positions_angstrom": [[5.346, 7.885, 5.43], [6.791, 5.822, 5.831], [6.72, 1.792, 10.048], [0.037, 2.566, 6.646], [6.251, 6.28, 11.797], [3.437, 4.273, 8.065], [8.385, 4.738, 11.972], [1.665, 0.792, 5.678], [3.378, 8.635, 11.012], [0.329, 3.826, 12.024], [1.586, 2.216, 6.44], [7.163, 4.932, 9.68], [2.99, 10.206, 11.091], [2.336, 8.826, 7.176], [7.95, 1.511, 9.087], [5.858, 3.729, 11.535], [7.77, 0.373, 6.278], [4.191, 5.452, 5.806], [7.925, 6.174, 16.051], [1.474, 7.513, 7.653], [5.818, 10.362, 14.015], [8.383, 5.905, 6.1], [7.542, 0.557, 7.874], [5.347, 9.317, 7.626], [9.937, 8.491, 5.89], [5.214, 8.133, 8.741], [2.143, 9.734, 5.815], [4.082, 3.64, 17.458], [4.631, 8.245, 11.973], [3.804, 8.288, 9.503], [1.908, 3.519, 11.682], [5.153, 6.782, 7.826], [8.458, 3.424, 7.965], [4.733, 1.465, 11.943], [2.932, 2.97, 8.88], [3.137, 0.154, 13.664], [5.375, 6.476, 6.228], [7.192, 8.765, 12.345], [8.534, 5.994, 7.725], [2.153, 7.76, 11.547], [9.028, 3.075, 6.467], [8.291, 0.494, 13.036], [9.802, 4.7, 9.757], [8.937, 9.77, 5.979], [10.447, 9.025, 10.718], [9.098, 7.178, 5.353], [3.725, 9.862, 5.374], [1.899, 6.135, 6.873], [9.357, 1.46, 9.71], [8.52, 4.809, 8.835], [6.164, 7.88, 11.525], [2.922, 4.879, 6.634], [5.168, 9.394, 5.998], [10.449, 7.977, 7.344], [4.025, 3.602, 15.83], [0.84, 8.941, 5.111], [6.34, 8.136, 9.911], [1.916, 3.422, 10.039], [1.377, 9.591, 16.134], [5.378, 2.379, 10.779], [6.382, 10.398, 5.565], [2.355, 1.893, 7.826], [0.735, 7.652, 10.698], [4.288, 2.432, 9.599], [7.316, 9.871, 13.575], [8.192, 1.866, 5.77], [3.264, 0.845, 12.216], [2.261, 3.598, 5.842], [1.326, 7.178, 9.235], [8.988, 4.465, 5.615], [9.887, 4.956, 11.369], [6.923, 4.911, 11.291], [3.967, 2.351, 24.464], [5.299, 4.428, 15.293], [2.678, 4.104, 24.834], [5.7, 7.521, 19.477], [1.302, 4.103, 23.364], [0.18, 9.353, 23.068], [7.959, 5.846, 22.873], [7.954, 9.348, 22.873], [6.914, 2.52, 18.951], [3.964, 9.351, 24.465], [1.94, 5.552, 19.42], [5.433, 5.852, 23.066], [5.118, 7.601, 24.885], [0.752, 4.13, 17.461], [2.706, 9.351, 22.881], [2.785, 5.53, 17.51], [8.541, 3.461, 16.547], [0.462, 4.172, 19.596], [3.828, 9.161, 15.366], [7.924, 7.6, 24.826], [6.876, 4.194, 21.294], [7.896, 9.014, 14.886], [1.301, 7.604, 23.366], [9.304, 7.631, 20.996], [2.673, 0.601, 24.836], [3.02, 9.272, 20.725], [1.565, 7.743, 21.126], [3.97, 5.851, 24.462], [6.784, 0.631, 21.213], [6.553, 4.103, 23.359], [9.274, 3.828, 20.569], [10.364, 7.604, 24.889], [5.12, 4.102, 24.887], [2.676, 7.604, 24.837], [9.234, 0.85, 20.545], [1.571, 4.076, 21.318], [9.212, 9.351, 24.457], [2.709, 5.855, 22.881], [0.182, 2.353, 23.068], [5.428, 9.353, 23.069], [4.19, 7.522, 20.982], [9.214, 2.352, 24.458], [2.967, 8.686, 17.317], [0.365, 0.511, 19.439], [5.116, 0.602, 24.889], [2.862, 2.292, 20.847], [7.922, 0.604, 24.822], [10.362, 0.602, 24.886], [0.36, 7.638, 19.507], [3.769, 0.297, 17.089], [7.925, 4.104, 24.835], [6.813, 7.528, 21.221], [6.545, 0.603, 23.357], [7.956, 2.36, 22.874], [8.235, 9.398, 20.721], [0.185, 5.854, 23.073], [10.367, 4.101, 24.888], [7.098, 6.041, 19.103], [1.299, 0.603, 23.364], [9.214, 5.85, 24.46], [1.533, 7.281, 17.761], [9.733, 9.285, 19.181], [6.548, 7.603, 23.356], [4.221, 8.91, 18.908], [3.346, 5.621, 20.82], [10.199, 1.423, 17.661], [3.961, 0.638, 20.503], [2.708, 2.349, 22.882], [8.245, 5.842, 20.736], [5.43, 2.353, 23.068], [7.781, 2.429, 20.762], [4.362, 5.969, 18.882], [6.99, 7.57, 15.683], [10.184, 2.872, 16.589], [9.853, 5.892, 19.301], [1.45, 2.331, 19.386], [0.208, 2.456, 15.024], [2.717, 4.537, 15.536], [5.59, 0.588, 18.818], [6.134, 0.766, 16.361], [6.497, 4.404, 17.59], [10.434, 6.458, 11.488], [2.948, 4.474, 12.369], [3.638, 6.926, 16.451], [0.606, 9.842, 13.495], [1.781, 9.504, 19.072], [3.801, 6.0, 13.98], [4.0, 2.125, 15.106], [2.035, 1.906, 12.087], [4.103, 3.808, 20.67], [1.929, 7.57, 14.242], [1.918, 9.287, 14.488], [5.86, 7.137, 14.431], [4.676, 0.432, 15.478], [6.892, 9.237, 19.279], [6.119, 7.91, 17.162], [10.123, 0.553, 11.737], [1.491, 0.477, 21.232]]}, "structure_after_r2SCAN": {"cell_angstrom": [10.5, 10.5, 30.0], "elements": "O O O O O O O O Si O Si O O O Si O Si O O Si O Si O O Si Si Si O O O Si O O O Si O Si O O O Si O O O O O O O O Si Si Si Si O Si O O O O Si O O Si O Si O Si O O O Si Si Hf O O Hf Hf O O O O Hf O O O O O Hf O Hf O O O O Hf O O Hf O Hf O Hf O O O O O O Hf O O O O Hf Hf Hf O Hf O O Hf O O O Hf O Hf O O O Hf Hf O O Hf O Hf O O O Hf O Hf O Mo Mo O O O O Pm O Pm O O O O O Pm O O O O Mo O Mo O O Pm O", "tags": "00101010110110110010100000011110010101010110100010100010111100111010101121212222121221211112112121121212221122221211212211212212212211211112121111111111111111111111111111", "positions_angstrom": [[5.346, 7.885, 5.43], [6.791, 5.822, 5.831], [6.591, 1.492, 10.13], [0.037, 2.566, 6.646], [6.092, 6.19, 11.674], [3.437, 4.273, 8.065], [8.392, 4.836, 11.972], [1.665, 0.792, 5.678], [3.426, 8.675, 11.013], [0.371, 3.879, 12.045], [1.586, 2.216, 6.44], [7.159, 4.908, 9.666], [2.973, 10.232, 11.088], [2.336, 8.826, 7.176], [7.888, 1.215, 9.281], [5.985, 3.602, 11.54], [7.77, 0.373, 6.278], [4.191, 5.452, 5.806], [8.231, 5.626, 15.952], [1.474, 7.513, 7.653], [6.077, 9.97, 14.03], [8.383, 5.905, 6.1], [7.542, 0.557, 7.874], [5.347, 9.317, 7.626], [9.937, 8.491, 5.89], [5.214, 8.133, 8.741], [2.143, 9.734, 5.815], [4.496, 3.108, 17.41], [4.726, 8.361, 11.931], [3.816, 8.328, 9.491], [1.931, 3.454, 11.73], [5.153, 6.782, 7.826], [8.458, 3.424, 7.965], [4.676, 1.465, 12.033], [2.932, 2.97, 8.88], [3.235, -0.09, 13.672], [5.375, 6.476, 6.228], [7.367, 8.465, 12.293], [8.534, 5.994, 7.725], [2.223, 7.763, 11.514], [9.028, 3.075, 6.467], [8.531, 0.13, 13.136], [9.799, 4.72, 9.771], [8.937, 9.77, 5.979], [10.53, 9.039, 10.679], [9.098, 7.178, 5.353], [3.725, 9.862, 5.374], [1.899, 6.135, 6.873], [9.262, 1.241, 9.963], [8.52, 4.809, 8.835], [6.185, 7.804, 11.48], [2.922, 4.879, 6.634], [5.168, 9.394, 5.998], [10.449, 7.977, 7.344], [4.419, 3.132, 15.795], [0.84, 8.941, 5.111], [6.373, 8.118, 9.87], [1.918, 3.333, 10.074], [1.664, 9.092, 16.113], [5.343, 2.299, 10.832], [6.382, 10.398, 5.565], [2.355, 1.893, 7.826], [0.801, 7.658, 10.695], [4.298, 2.452, 9.616], [7.568, 9.461, 13.603], [8.192, 1.866, 5.77], [3.248, 0.771, 12.318], [2.261, 3.598, 5.842], [1.352, 7.161, 9.221], [8.988, 4.465, 5.615], [9.912, 4.994, 11.38], [6.926, 4.876, 11.272], [4.414, 1.681, 24.387], [5.661, 4.002, 15.27], [3.124, 3.434, 24.757], [6.11, 6.884, 19.395], [1.748, 3.432, 23.287], [0.626, 8.683, 22.99], [8.406, 5.176, 22.796], [8.4, 8.678, 22.796], [7.197, 1.86, 18.904], [4.41, 8.681, 24.387], [2.305, 4.926, 19.314], [5.879, 5.182, 22.989], [5.564, 6.931, 24.808], [1.029, 3.423, 17.362], [3.152, 8.681, 22.804], [3.188, 5.03, 17.456], [8.795, 2.817, 16.557], [0.868, 3.495, 19.501], [4.107, 8.771, 15.285], [8.37, 6.93, 24.748], [7.312, 3.532, 21.22], [8.165, 8.514, 14.823], [1.747, 6.934, 23.289], [9.728, 6.961, 20.932], [3.119, -0.069, 24.758], [3.449, 8.651, 20.656], [2.026, 7.05, 21.045], [4.416, 5.181, 24.385], [7.196, -0.06, 21.11], [6.999, 3.432, 23.282], [9.664, 3.108, 20.393], [10.811, 6.934, 24.812], [5.566, 3.431, 24.809], [3.122, 6.934, 24.76], [9.646, 0.188, 20.488], [1.964, 3.426, 21.226], [9.659, 8.681, 24.38], [3.156, 5.185, 22.803], [0.628, 1.683, 22.991], [5.875, 8.683, 22.992], [4.627, 6.898, 20.914], [9.66, 1.682, 24.38], [3.306, 8.19, 17.257], [0.77, -0.121, 19.379], [5.562, -0.068, 24.811], [3.296, 1.668, 20.767], [8.369, -0.066, 24.744], [10.809, -0.068, 24.808], [0.76, 6.965, 19.468], [4.095, -0.201, 17.148], [8.372, 3.434, 24.757], [7.246, 6.846, 21.125], [6.992, -0.067, 23.279], [8.402, 1.69, 22.796], [8.662, 8.737, 20.647], [0.631, 5.184, 22.996], [10.813, 3.43, 24.81], [7.46, 5.352, 19.004], [1.745, -0.068, 23.287], [9.66, 5.18, 24.382], [1.918, 6.718, 17.687], [10.161, 8.631, 19.14], [6.994, 6.933, 23.278], [4.623, 8.293, 18.826], [3.707, 5.03, 20.744], [10.518, 0.773, 17.612], [4.393, 0.016, 20.414], [3.154, 1.679, 22.805], [8.633, 5.168, 20.644], [5.876, 1.683, 22.991], [8.166, 1.756, 20.674], [4.729, 5.394, 18.782], [7.297, 7.017, 15.592], [10.437, 2.204, 16.524], [10.249, 5.227, 19.248], [1.884, 1.671, 19.296], [0.415, 1.814, 14.929], [3.085, 4.04, 15.517], [6.025, -0.121, 18.814], [6.473, 0.204, 16.44], [6.843, 3.726, 17.565], [10.479, 6.488, 11.483], [3.056, 4.334, 12.378], [3.985, 6.453, 16.348], [0.793, 9.462, 13.488], [2.191, 8.888, 19.018], [4.077, 5.602, 14.112], [4.396, 1.658, 15.101], [1.998, 1.835, 12.208], [4.489, 3.228, 20.615], [2.306, 7.207, 14.134], [2.156, 8.915, 14.436], [6.137, 6.642, 14.334], [5.003, -0.028, 15.543], [7.32, 8.571, 19.193], [6.441, 7.36, 17.073], [10.3, 0.366, 11.917], [1.928, -0.172, 21.158]]}, "notes_on_the_results": {"known_limit": "Where our DFT code holds a lanthanide's 4f shell in the core, it uses pslibrary's PAW files with an added f projector. That projector was set by agreement with VASP, so a repeat in VASP isn't wholly independent. "}, "run_times": ["melt and quench of 2 cells with the learned potential PET-MAD, 64 runs (170 atoms): 2,472 to 7,018 s each on 4 vCPUs (AMD EPYC, Intel Xeon).", "r²SCAN relaxation in our DFT code, 126 runs (170 atoms): 130 to 1,284 s each on 16 vCPUs (AMD EPYC, Intel Xeon).", "HSE06 single point in our DFT code, 4 runs (170 atoms): 498 to 1,972 s each on 16 vCPUs (AMD EPYC, Intel Xeon)."]}